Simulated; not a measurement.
{"formula": "FeSi4As4", "space_group": "P1", "property": "effective masses", "method": {"name": "r²SCAN without spin–orbit coupling or phonons, as the bare bands' conductivity masses, averaged over each edge's carriers at 300 K", "program": "The DFT code and BoltzTraP2 26.3.1", "known_error": "We have no test on the edges of a gap that may lie between d levels, whose masses depend strongly on the functional."}, "notes": ["A carrier's mass is the harmonic mean over directions.", "The distance to the next band is the least at one k-point, among the states within 0.1 eV of the edge.", "Coordinates of k are in the reciprocal axes of the conventional cell.", "The remaining notes are on the crystal's structure and ground state.", "r²SCAN puts the magnetic metals Cr, Fe and Co too low in energy beside many of their compounds, so one that has been made can seem unstable, most of all where that element is among its competing phases.", "The gap in r²SCAN is typically 20 to 30% too narrow, by our tests."], "caution": "Some of these results are doubtful; see the notes after them.", "values": {"electron_mass_mₑ": 0.61, "electron_masses_by_direction_mₑ": {"at 16° from [101]": 0.3, "at 10° from [11−1]": 0.86, "at 11° from [1−10]": 2.4}, "electron_density_of_states_mass_mₑ": 1.7, "effective_density_of_conduction_states_at_300_K_per_cm3": 5.6e+19, "conduction_bottom_at": "near k = (0.07, 0.41, 0.51)", "distance_to_the_next_conduction_band_eV": 0.14, "hole_mass_mₑ": 2.1, "hole_masses_by_direction_mₑ": {"at 16° from [1−10]": 1.3, "at 5° from [011]": 2.6, "at 25° from [11−1]": 4.0}, "hole_density_of_states_mass_mₑ": 3.9, "effective_density_of_valence_states_at_300_K_per_cm3": 1.9e+20, "valence_top_at": "Γ", "distance_to_the_next_valence_band_eV": 0.04}, "structure": {"cell": {"a": 5.073, "b": 5.781, "c": 6.3, "alpha": 85.16, "beta": 68.42, "gamma": 70.17}, "sites": [["Fe", "1a", 0, 0, 0], ["Si", "1a", 0.2402, 0.3536, 0.4351], ["Si", "1a", 0.3345, 0.6206, 0.8926], ["Si", "1a", 0.6936, 0.7943, 0.2132], ["Si", "1a", 0.8551, 0.98, 0.7082], ["As", "1a", 0.1617, 0.0223, 0.3142], ["As", "1a", 0.3335, 0.2321, 0.7744], ["As", "1a", 0.6372, 0.4163, 0.1194], ["As", "1a", 0.7621, 0.6573, 0.5694]], "relaxed_in": "r²SCAN", "starting_structure": "a calculated one from the Alexandria database"}, "ground_state": {"method": "r²SCAN", "program": "dft", "energy_above_hull_meV_per_atom": 82, "magnetic_order": "none"}, "notes_on_the_results": {"notes": ["HSE06 puts the conduction bottom at zone-boundary point k = (0, 0, 0.5), so the electrons' masses may differ from these.", "HSE06 puts the valence top at zone-boundary point k = (0.5, 0, 0.5), so the holes' masses may differ from these."]}, "run_times": {"this_property": ["r²SCAN single point with band energies, 5 runs (9 atoms, 75 k-points): from 10 s (bands at 263 k-points) to 18 s (bands at 320 k-points) on 16 vCPUs (AMD EPYC), summing to 72 s.", "r²SCAN single point with band energies (9 atoms, 75 k-points, bands at 1 k-point): 10 s on 4 vCPUs (AMD EPYC).", "BoltzTraP2, band interpolation and Boltzmann transport (9 atoms, 6 bands, 693 irreducible k-points): 12 s on 4 vCPUs (AMD EPYC).", "Together these used 21 vCPU-minutes."]}}